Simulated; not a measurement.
{"formula": "Co6OF11", "space_group": "Cm", "property": "refractive index and optical absorption", "method": {"name": "r²SCAN+U by independent particles, moved to HSE06's gap, without excitons, local fields, phonons or spin–orbit coupling", "program": "dft", "known_error": "We have no test on magnets, and in our tests on 54 other crystals with direct gaps over 1.2 eV, it missed the refractive index measured below the gap by 3% on average."}, "notes": ["In a magnet one shift for all transitions is crude, and those within an ion's own shell, which colour many such crystals, are missing.", "The onsets share the error of HSE06's gap. In our tests on 44 magnetic insulators of 3d metals, HSE06 missed the measured gap, mostly an edge of absorption, by 0.7 eV on average, and was usually too wide.", "Coordinates of k are in the reciprocal axes of the conventional cell.", "The remaining notes are on the crystal's structure and ground state.", "In our tests on five chlorides and bromides, the gap in r²SCAN with a U was up to 1.5 eV too narrow. We have tested no fluoride, whose gap may be several eV too narrow.", "r²SCAN+U can choose the wrong magnetic order, or give one to a crystal that really has none."], "values": {"refractive_index_at_long_wavelengths": 1.67, "electronic_permittivity": 2.81, "refractive_index_at_589_nm": 1.73, "refractive_index_at_589_nm_by_polarisation": {"along b": 1.59, "at 47° from a": 1.66, "at 27° from c": 1.95}, "birefringence_at_long_wavelengths": 0.243, "birefringence_at_589_nm": 0.355, "abbe_number": 9.9, "onset_of_direct_absorption_at_1_per_μm_eV": 2.85, "onset_above_band_gap_eV": 0.13, "onset_of_direct_absorption_at_10_per_μm_eV": 3.38, "direct_absorption_at_589_nm_per_μm": 0, "efficiency_of_an_ideal_solar_cell_0.5_μm_thick_by_direct_absorption_percent": 5.6}, "structure": {"cell": {"a": 9.091, "b": 6.661, "c": 7.258, "beta": 110.01}, "sites": [["Co", "2a", 0, 0, 0], ["Co", "2a", 0.0066, 0, 0.4736], ["Co", "2a", 0.3214, 0, 0.3314], ["Co", "2a", 0.3313, 0, 0.8268], ["Co", "2a", 0.663, 0, 0.1588], ["Co", "2a", 0.668, 0, 0.6543], ["O", "2a", 0.094, 0, 0.2949], ["F", "2a", 0.232, 0, 0.0309], ["F", "2a", 0.4346, 0, 0.626], ["F", "2a", 0.5563, 0, 0.3588], ["F", "2a", 0.7665, 0, 0.9533], ["F", "2a", 0.9046, 0, 0.686], ["F", "4b", 0.1614, 0.1957, 0.6578], ["F", "4b", 0.3308, 0.3064, 0.3331], ["F", "4b", 0.4991, 0.1964, 0.9894]], "relaxed_in": "r²SCAN+U (U = 2.3 eV on Co)", "starting_structure": "a calculated one from the Alexandria database"}, "ground_state": {"method": "r²SCAN+U", "program": "dft", "energy_above_hull_meV_per_atom": 25, "magnetic_order": "ferrimagnetic"}, "notes_on_the_results": {"notes": ["Every transition is moved up by 1.16 eV, which makes the least direct gap 2.85 eV, as in HSE06. The band gap in HSE06 is 2.72 eV, and without phonons nothing is absorbed between the two. The calculated cell is nearly 3 copies of a smaller one, whose bands it folds together, so the least direct gap here may be an indirect gap of that smaller cell.", "The transition across r²SCAN+U's least direct gap, at the zone-boundary point k = (1, 0, 0) in this cell's folded zone, is weak: its Kane energy 2|p|²/m is 0.04 eV, as a mean over polarisations. No transition at that point up to 3.0 eV higher has a mean Kane energy of 1 eV.", "The polarisations' onsets lie close together: their spread, from where one reaches 1 per μm to where all do, is 0.07 eV.", "Up to 10 eV, the mean ε₂, smoothed by 0.1 eV, has 6 peaks, of which the lowest in energy and the most prominent are 0.69 at 3.0 eV, 1.6 at 3.5 eV, 2.2 at 4.0 eV and 0.98 at 5.1 eV.", "The mean indices, the absorption, its onsets and the efficiency are from n and k averaged over the three principal polarisations, whose permittivities are the eigenvalues of the complex tensor. The electronic permittivity is the mean of those eigenvalues in the static limit, and so needn't be the mean index squared.", "Sunlight (AM1.5G) offers 3.8 mA/cm² above the band gap of 2.72 eV, of which a film 500 nm thick on a mirror, with no reflection at its front, absorbs 2.5 by direct transitions. With only the radiative loss of a perfect absorber with that gap, a film's efficiency would be 5.6%."]}, "run_times": {"this_property": ["HSE06 single point with band energies (18 atoms, 45 k-points, bands at 7 k-points, spin-polarised): 93 s on 16 vCPUs (AMD EPYC).", "r²SCAN+U single point with independent-particle optics (18 atoms, 192 k-points, 171 bands, k·p interpolation between the k-points, spin-polarised): 99 s on 16 vCPUs (AMD EPYC).", "r²SCAN+U single point with independent-particle optics (18 atoms, 192 k-points, 1 k-point for the optics, 55 empty bands, spin-polarised): 2.1 min on 16 vCPUs (AMD EPYC).", "Together these used 85 vCPU-minutes."]}}